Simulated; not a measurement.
{"formula": "C12H11BrO4", "space_group": "P-1", "property": "spin–orbit splittings at the band edges", "method": {"name": "r²SCAN with spin–orbit coupling", "program": "dft", "known_error": "In our tests on 11 semiconductors with no atom heavier than tellurium, r²SCAN's split-off energies were typically 5% under the measured ones (in Carrier and Wei, arXiv:cond-mat/0403409), while its gaps are usually too narrow, and its spin splittings have had only one test against measurement (Sakano et al., arXiv:1205.3005)."}, "notes": ["The bands, and so the gap, were made self-consistent with spin–orbit coupling, with no atom moved.", "The crystal has an inversion, which with time reversal keeps every level twofold, so no band's spins are split.", "The remaining notes are on the crystal's structure and ground state.", "In a crystal of molecules, the gap in r²SCAN+rVV10 was typically 35 to 45% narrower than by G₀W₀ in our tests."], "values": {"r²SCAN_gap_without_the_coupling_eV": 2.07, "r²SCAN_gap_with_the_coupling_eV": 2.07, "valence_top_at": "Γ", "conduction_bottom_at": "Γ", "valence_spin_splitting_meV": 0, "valence_spin_splitting_coefficient_α_eV_Å": 0, "conduction_spin_splitting_meV": 0, "conduction_spin_splitting_coefficient_α_eV_Å": 0}, "structure": {"cell": {"a": 6.396, "b": 8.841, "c": 9.649, "alpha": 92.96, "beta": 86.37, "gamma": 98.73}, "sites": [["C", "2i", 0.0202, 0.1658, 0.3542], ["C", "2i", 0.0321, 0.0448, 0.82], ["C", "2i", 0.0931, 0.9081, 0.757], ["C", "2i", 0.1343, 0.9008, 0.2322], ["C", "2i", 0.1865, 0.1059, 0.4075], ["C", "2i", 0.2047, 0.4249, 0.0575], ["C", "2i", 0.2403, 0.9724, 0.3445], ["C", "2i", 0.2675, 0.8557, 0.8182], ["C", "2i", 0.3797, 0.6523, 0.6479], ["C", "2i", 0.392, 0.7669, 0.2745], ["C", "2i", 0.3876, 0.7444, 0.7792], ["C", "2i", 0.4497, 0.2745, 0.1234], ["H", "2i", 0.0154, 0.7256, 0.6014], ["H", "2i", 0.0699, 0.3337, 0.0682], ["H", "2i", 0.1155, 0.1023, 0.9068], ["H", "2i", 0.1576, 0.5349, 0.0887], ["H", "2i", 0.2692, 0.1612, 0.4952], ["H", "2i", 0.2706, 0.4241, 0.9506], ["H", "2i", 0.3142, 0.9186, 0.914], ["H", "2i", 0.3246, 0.7108, 0.5643], ["H", "2i", 0.3622, 0.6588, 0.3278], ["H", "2i", 0.4711, 0.3875, 0.3827], ["H", "2i", 0.5414, 0.779, 0.2121], ["O", "2i", 0.2218, 0.7746, 0.1871], ["O", "2i", 0.3636, 0.4033, 0.1511], ["O", "2i", 0.3952, 0.893, 0.376], ["O", "2i", 0.397, 0.1858, 0.0269], ["Br", "2i", 0.1759, 0.454, 0.6582]], "relaxed_in": "r²SCAN+rVV10", "starting_structure": "a measured one from the Crystallography Open Database"}, "ground_state": {"method": "r²SCAN+rVV10", "program": "dft", "energy_above_hull_meV_per_atom": 271, "magnetic_order": "none"}, "notes_on_the_results": {"notes": ["Without the coupling, neither edge is a threefold level that lies clear of the other bands, so no split-off energy is given.", "The remaining notes are on the crystal's structure and ground state.", "Its volume ends 8% smaller than in the measured structure from which it began. The calculation leaves out thermal and zero-point expansion."]}, "run_times": {"this_property": ["r²SCAN single point, 2 runs (56 atoms): 5 s (24 k-points) and 16 s (80 k-points) on 16 vCPUs (AMD EPYC).", "r²SCAN single point with band energies, 2 runs (56 atoms, 24 k-points): 6 s (bands at 7 k-points) and 17 s (bands at 84 k-points) on 16 vCPUs (AMD EPYC).", "r²SCAN+SOC single point with band energies (56 atoms, 24 k-points, with a search for the band edges over many further k-points): 15 s on 16 vCPUs (AMD EPYC).", "Together these used 16 vCPU-minutes."]}}